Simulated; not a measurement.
{"formula": "CdGeI4", "space_group": "C2/m", "property": "band gap", "method": {"name": "HSE06, without phonons or spin–orbit coupling, but for the values that name the coupling", "program": "dft", "known_error": "In our tests on 31 oxides and halides of Zn, Cd, Ga, In, Ge, Sn or Sb, HSE06's gap was nearly always narrower than the measured one, by 0.55 eV on average."}, "notes": ["HSE06's band edges were sought on its k-mesh, at points where the ground state's bands lie at or near their edges, and where its own levels pointed to a narrower gap. So a place that symmetry doesn't fix is usually taken from those bands, and is only rough.", "The change that spin–orbit coupling makes to the gap is from HSE06 made self-consistent with it.", "Coordinates of k are in the reciprocal axes of the conventional cell."], "structure": {"cell": {"a": 15.664, "b": 4.237, "c": 7.322, "beta": 118.11}, "sites": [["Cd", "2a", 0, 0, 0], ["Ge", "2d", 0, 0.5, 0.5], ["I", "4i", 0.1263, 0, 0.7932], ["I", "4i", 0.3745, 0, 0.7083]], "relaxed_in": "r²SCAN+rVV10", "starting_structure": "a calculated one, made by putting other elements into a structure from the Materials Project or the Crystallography Open Database and relaxing it with the learned potential PET-OMat"}, "values": {"band_gap_eV": 2.68, "gap_type": "indirect", "valence_top_at": "near k = (0, 0.08, 0.5)", "conduction_bottom_at": "near k = (0, 0.48, 0.5)", "least_direct_gap_eV": 2.87, "least_direct_gap_at": "zone-boundary point k = (0, 0, 0.5)", "band_gap_with_spin_orbit_eV": 2.61, "least_direct_gap_with_spin_orbit_eV": 2.75}, "ground_state": {"method": "r²SCAN+rVV10", "program": "dft", "energy_above_hull_meV_per_atom": 5, "band_gap_eV": 2.21, "band_gap_with_spin_orbit_eV": 2.14, "magnetic_order": "none"}, "run_times": {"this_property": ["HSE06 single point with band energies, 2 runs (6 atoms): 11 s (16 k-points, bands at 3 k-points) and 17 s (48 k-points, bands at 7 k-points) on 16 vCPUs (AMD EPYC).", "HSE06+SOC single point with band energies (6 atoms, 16 k-points, bands at 3 k-points): 60 s on 16 vCPUs (Intel Xeon).", "Together these used 23 vCPU-minutes."]}}